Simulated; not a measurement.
{"formula": "Mg5Rh", "space_group": "C2/m", "property": "surface energy and work function", "of": {"face": "(2 0 -1)", "termination": "half a plane of Mg, with Mg at 0.36 Å and Mg at 2.31 Å beneath it as cut"}, "method": {"name": "r²SCAN on a slab", "program": "dft", "known_error": "In our r²SCAN tests, work functions were 0.2 eV too low on average and up to 0.7 (37 faces of 16 crystals), and five elements' mean surface energies within 21% of measurement; compounds' are untested."}, "notes": ["The surface stress is rough: in our test on one face of a metal, it went from 0.8 to 1.9 N/m with the mesh and the thickness.", "The cut leaves half of one plane on each side, and a face that ends in a whole plane can have very different values.", "The cut breaks 46.3 Mg–Mg (2.96 to 3.39 Å) bonds per nm², for the two new faces together.", "The slab is bare and stoichiometric. A learned potential (PET-OMat) chose its cut and starting positions, from which r²SCAN relaxed it. A reconstruction may have been missed, and no other thickness was tried."], "caution": "The crystal's structure or ground state is in some doubt; see the notes after the results.", "structure": {"cell": {"a": 10.665, "b": 3.252, "c": 7.167, "beta": 110.28}, "sites": [["Mg", "2a", 0, 0, 0], ["Mg", "4i", 0.3385, 0, 0.2057], ["Mg", "4i", 0.357, 0, 0.6409], ["Rh", "2c", 0, 0, 0.5]], "relaxed_in": "r²SCAN", "starting_structure": "a calculated one from the Alexandria database", "slab": {"atoms": 36, "thickness_A": 14.7, "surface_cell": {"a": 3.25, "b": 14.6, "gamma": 90.0}}}, "values": {"surface_energy_J_per_m2": 0.83, "work_function_eV": 3.35, "tensile_surface_stress_averaged_over_directions_N_per_m": 1.1, "outer_atoms_move_out_from_slab_middle_A": {"Mg": -0.01}}, "ground_state": {"method": "r²SCAN", "program": "dft", "energy_above_hull_meV_per_atom": 42, "magnetic_order": "none"}, "notes_on_the_results": {"notes": ["Another cut of this face gives 0.84 J/m², as the mean of its two sides.", "The remaining notes are on the crystal's structure and ground state.", "Learned potentials relaxed some other structures of this formula and put them higher, and DFT didn't calculate them, so one may still be lower."]}, "run_times": {"this_property": ["The learned potential PET-OMat, first guess at the structure, which DFT may not use (6 atoms): 9 s on 4 vCPUs (AMD EPYC).", "The learned potential PET-OMat, screening and relaxations of candidate slabs, 3 runs (at most 112 atoms): from 28 s (1 face) to 4.9 min (14 faces) on 16 vCPUs (AMD EPYC), summing to 6.2 min.", "r²SCAN relaxation in a fixed cell, 5 runs (cell with vacuum): from 10 s (18 atoms, 72 k-points, 4 steps) to 54 s (36 atoms, 36 k-points, 4 steps) on 16 vCPUs, summing to 2.7 min.", "r²SCAN single point, 10 runs: from 11 s (6 atoms, 1,700 k-points) to 76 s (36 atoms, 68 k-points, cell with vacuum) on 16 vCPUs, summing to 6.0 min.", "Together these used 4.0 vCPU-hours.", "These runs were for 5 cuts of its faces together."]}}